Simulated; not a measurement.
{"formula": "ScZnSn", "space_group": "P6_3/mmc", "property": "relaxed structure and formation energy", "method": {"name": "r²SCAN", "program": "dft", "known_error": "On alloys and other crystals with few anions or none in our tests, it missed measured formation enthalpies by 0.05 eV per atom and volumes by 1.5% on average. Its competing phases and elements may have used any of our builds. Put on one zero, their energies agreed within 0.13 meV per atom in nine of ten, but about one magnetic run in fifty ended in another state."}, "notes": ["A learned potential took the relaxation's first steps, and DFT finished it. No distortion of lower symmetry was looked for, except any that an order of spins or orbitals brings, so the crystal may be unstable against one.", "The values with spin–orbit coupling rest on a further run, with no atom moved. All the others leave it out.", "The hull is built from a list of measured and predicted phases of these elements, in the same method. Most of those were relaxed by a learned potential and then loosely by DFT, which in a few left the potential's cell as it was.", "In our tests the cohesive energies of 22 transition metals missed by 0.4 eV per atom on average, and a compound carries its elements' errors in proportion.", "The states at the Fermi level are averaged over about 0.1 eV.", "The formation energy is relative to hcp Sc (ferromagnetic in r²SCAN, unlike the real metal; the moments lower that metal by about 40 meV per Sc atom), hcp Zn and grey Sn.", "r²SCAN puts grey tin, the reference for Sn, about 0.1 eV per atom too far below white tin, the metal (against the real difference in Mehl et al., arXiv:2010.07168). So a metal's formation energy can be about 0.1 eV too high for each Sn atom, as our fit to measured intermetallics also finds, with a wide scatter. That changes its energy above the hull only where elemental Sn is a competing phase."], "values": {"formation_energy_eV_per_atom": -0.456, "energy_above_hull_meV_per_atom": 52, "cohesive_energy_eV_per_atom": 3.38, "band_gap_eV": 0.0, "states_at_fermi_level_per_eV_per_atom": 0.44, "unenhanced_sommerfeld_coefficient_mJ_per_K2_per_mol_of_atoms": 1.04, "density_g_per_cm3": 6.4, "volume_Å3_per_atom": 19.8, "magnetic_order": "none", "formation_energy_with_spin_orbit_eV_per_atom": -0.456, "band_gap_with_spin_orbit_eV": 0.0, "states_at_fermi_level_with_spin_orbit_per_eV_per_atom": 0.44, "dimensions_of_bonding": 3, "is_polar": false, "nearest_neighbours_Å": {"Zn–Sn": 2.63, "Sc–Zn": 3.11}, "neighbours": {"Sc": "6 Zn at 3.11 Å, 6 Sn at 3.11 Å and 2 Sc at 3.30 Å", "Zn": "5 Sn (3 at 2.63 and 2 at 3.30 Å) and 6 Sc at 3.11 Å", "Sn": "5 Zn (3 at 2.63 and 2 at 3.30 Å) and 6 Sc at 3.11 Å"}, "lowest_mixture_of_other_formulas": [{"formula": "ScSn", "space_group": "I4_1/amd", "share_of_atoms": 0.51, "formation_energy_eV_per_atom": -0.695, "structure_is_by_analogy": true}, {"formula": "Sc2Zn17", "space_group": "R-3m", "share_of_atoms": 0.372, "formation_energy_eV_per_atom": -0.212, "structure_is_by_analogy": true}, {"formula": "ScSn2", "space_group": "I4_1/amd", "share_of_atoms": 0.118, "formation_energy_eV_per_atom": -0.473, "structure_is_from": "the Materials Project"}], "energy_above_that_mixture_meV_per_atom": 34}, "structure": {"cell": {"a": 4.559, "c": 6.597}, "sites": [["Sc", "2a", 0, 0, 0], ["Zn", "2c", "1/3", "2/3", 0.25], ["Sn", "2d", "1/3", "2/3", 0.75]], "relaxed_in": "r²SCAN", "before_relaxation": {"source": "a calculated one from the Alexandria database", "space_group": "P6_3/mmc", "cell": {"a": 4.621, "c": 6.543}, "sites": [["Sc", "2a", 0, 0, 0], ["Zn", "2c", "1/3", "2/3", 0.25], ["Sn", "2d", "1/3", "2/3", 0.75]]}}, "notes_on_the_results": {"notes": ["The crystal lies 52 meV per atom above another structure of this formula, one built by analogy with a form of LuZnSn, in space group P6_3/mmc too but with its atoms arranged differently. That structure has a formation energy of −0.508 eV per atom and 20.6 Å³ per atom, and is listed with 12 atoms in its primitive cell. On its own mesh of k-points, that structure's gap is zero in r²SCAN.", "No lower state came from starting with parallel or opposed spins."]}, "run_times": {"relaxation_and_ground_state": ["The learned potential PET-MAD, first guess at the structure, which DFT may not use (6 atoms): 14 s on 4 vCPUs (AMD EPYC).", "r²SCAN single point, 9 runs: from 7 s (6 atoms, 384 k-points, light settings) to 21 s (12 atoms, 192 k-points, spin-polarised, light settings) on 4 vCPUs (Intel Xeon), summing to 1.8 min.", "r²SCAN single point, 3 runs (12 atoms, spin-polarised, light settings): from 10 s (192 k-points) to 23 s (256 k-points) on 16 vCPUs (Intel Xeon), summing to 46 s.", "r²SCAN relaxation (6 atoms, 384 k-points, 5 steps): 18 s on 4 vCPUs (Intel Xeon).", "r²SCAN single point with band energies (6 atoms, 486 k-points, bands at 174 k-points): 16 s on 4 vCPUs (Intel Xeon).", "r²SCAN single point with density of states (6 atoms, 245 k-points, 1,960-point k-mesh for the density of states): 14 s on 4 vCPUs (Intel Xeon).", "r²SCAN+SOC single point with density of states (6 atoms, 245 k-points, 1,960-point k-mesh for the density of states): 15 s on 16 vCPUs (Intel Xeon).", "Together these used 28 vCPU-minutes."]}}